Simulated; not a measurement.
{"film": "ScSi", "face": "ScSi(010)", "precursor": "ScBr3", "co_reactants": ["SiH2Cl2"], "about": "A calculated cycle of thermal atomic layer deposition (ALD), in growth on one face of the film itself, so it says nothing of nucleation on another material. Its values are calculated, and use a measurement only where they say so. The precursor and the process may never have been tried, and volatility wasn't calculated. * marks an adsorbed species, (g) a gas and (s) a solid. Formulas show which atoms are joined, and no multiple bonds.", "caveat": "In rev-vdW-DF2's tests of this slab with Cl, CO and an adatom, a finer k-mesh than the energies' moved an energy of adsorption by up to 0.01 eV (0.6%), a wider cell (where the site was the same) by 0.007 eV (0.3%), and more held layers by 0.02 eV (1.1%), where the percentages are of those energies' mean size. Its low work function can bring the program's warning of density in the vacuum, but 7.5 Å more vacuum moved the energies of HN(CH₃)₂, CH₃ and Br by at most 0.001 eV (0.1% of their binding).", "series": ["Thermal ALD on ScSi(010) with SiH2Cl2, in which the metal's precursor changes", "Thermal ALD on ScSi(010) from ScBr3, in which the co-reactant changes", "Thermal ALD from ScBr3 and SiH2Cl2, in which the film or its face changes"], "conditions": "ScBr3 at 10 Pa for 2 s, then SiH2Cl2 at 100 Pa for 10 s, each followed by 5 s in vacuum. Single ScBr3 units are in equilibrium with larger molecules, which are taken to land as such units with no barrier.", "method": {"slab": "The slab was cut from the crystal at rev-vdW-DF2's lattice (a = 3.975, b = 9.870, c = 3.658 Å), and is 7.6 Å thick, with its lowest 50% of atoms held and Sc and Si outermost. In rev-vdW-DF2 it had the lowest surface energy of 26 endings of 9 low-index faces that aren't polar, each in its smallest cell, at chemical potentials midway between those of the film's equilibria with its two neighbouring solids.", "dft": "Plane-wave PAW DFT in our DFT code. Each adsorbed fragment and each step was calculated alone on a slab about 11 to 14 Å wide. Learned potentials proposed poses and paths, and rev-vdW-DF2 gave the structures and the adsorbates' harmonic vibrations. r²SCAN+rVV10, optB88-vdW and RPBE are single points on those. optB88-vdW is close kin to rev-vdW-DF2, so their agreement shows little. RPBE has no dispersion, and can leave a molecule unbound on those structures, which acts as a false barrier to its landing, so its kinetics means little for bulky precursors.", "network": "The steps were listed by rule: the loss of each ligand, the scissions of small fragments, chosen transfers of H and of ligands, and the ways to volatile products. A step outside that list may be faster. A metal complex or silane that any of our cycles doses is taken only in the pose in which it lands, even where a step makes it on the face. Some have a form that is lower by 0.2 to about 2 eV, so such a step can be far too slow.", "rates": "Harmonic transition-state theory, on the adsorbates' own modes less a saddle's lowest, with those under 50 cm⁻¹ raised to that, and ideal gases with their full entropy. There's no tunnelling, and equivalent paths count once. Diffusion and a molecule's landing in its adsorbed state are assumed to have no barrier. An atom joins or leaves a solid, with no barrier, as a bare adatom. On a flat face a lone one usually lies well above the solid, so the last ligand may leave more easily at a real step or island. A metal atom can also do so with one of the face's O, as at a kink, and in a further run with one halogen. Either can give etching, which may or may not be real. Where DFT's layers of a compound film's own elements, or of Al or Zn, gather into islands, atoms also pass straight between those and the solids, which can speed etching as well as growth, though a step's values are a lone adatom's. Other atoms first have to leave theirs.", "simulation": "Our own mean-field rate equations, with 15 sites a nm² and nothing fitted to measurements, ran from the clean face for up to 100 cycles. Residues can go on building up for thousands, so even a growth that isn't marked as still changing may later fall, or stop. By-products never return, one with a metal, Si or B but no C or H leaves no faster than its vapour pressure in that functional allows (where it isn't also a reactant, and the calculated solids and 100 Pa of O2 can make it up; RPBE's is often many powers of ten above the others', and can give false etching), and the face keeps its structure. In a cycle, residues stay on top and block the face, and a solid that their chemical potentials favour is only noted. The precursor was also run by itself, on the steps that all its cycles on this face share, and once more with its metal's carbides, nitrides, oxides and phosphides free to grow and one atomic layer of the film within reach. Any carbon of its own can also become graphite, with no barrier, in a third such run, and in no other. In those three its own O, and its N except on a nitride, are crowded as its other fragments are. No other solid has a surface of its own, so the model can miss the growth of an oxide that ends a real window. The cycles ended sooner only where they repeated exactly, or were very slow to integrate. Any others are marked as still changing if their deposit varied by over 5% plus 0.005 atoms a nm² in the last 30, unless they swing. A swing's mean can depend on the time steps. The metal and each calculated compound of the film's two elements can grow, with no barrier to nucleation or to mixing, though a bare metal atom reaches a compound only through its pure solid, and one atomic layer of the earlier film can react in each cycle, or in the whole of a reactant's run by itself. Many windows rest on that depth. Si or B that nothing takes up stays adsorbed, so its dose limits itself by assumption. Bare foreign adatoms that are under 1e-20 a site name no solid, unless the face also holds islands of them, or bare carbon chains.", "crowding": "A fragment's binding weakens as in DFT's layers of it, or of one with the same two or more atoms other than H, and steeply beyond the densest, which a small cell can make too sharp for a large ligand. Any other, and NH3, is raised by the layer's spreading pressure times its van der Waals footprint, and if it's volatile by at most its binding. Any attraction in DFT's layers is left out, unless single atoms gather into islands. A gas with a calculated vapour pressure counts as volatile above 1e-4 Pa, a sharp switch that can itself start or stop the growth. Only this cycle's own layers lend their curves, so another cycle on this face may crowd the same fragment differently. A molecule that may lie on top of the layer takes almost no room, so one that evaporates slowly can pile up past a layer. A metal complex's saddle is raised as its reactants are, and any other by the mean of its two sides. There are no hydrogen bonds between unlike species, so NH3 and H2O are hindered too much. In 5678 of our rev-vdW-DF2 calculations of a fragment or a saddle in a layer of another, made after this rule was chosen, the mean rise was 0.52 eV, and 0.80 eV by this rule, whose mean error was 0.50 eV (77% of the rises' mean size). 40% of those layers were of O, CO, Cl or F, and 75% on pure metals. A full layer can jam, since a step's products need their whole size in it, which can give a false lack of growth. Growth can be very sensitive to those sizes: making one residue 7% smaller cut one cycle's a hundredfold, and giving fragments that differ only in H their own sizes, in place of one, moved some onsets by over 200 K, in several functionals alike. The model also assumes that H crowds only H, that bare metal atoms crowd only each other, that a co-reactant's own O, N, halogen, Si, B, Al or Zn species crowd only each other (but for O beside a halide or oxide precursor), and that all the rest crowd each other. In DFT's layers those groups do crowd each other. The assumption stands in for a real layer's defects and for reactions on top of it, so the groups' amounts can add up to more than a real face holds. One further run has a single group."}, "checks_against_measurements": ["This model missed our pass mark against published processes (70% of each outcome right, and temperatures within 50 K, better than guessing their median and 75% in order). So did an earlier version, whose cases guided its changes. It ran at its own doses, on flat faces, and is fitted to no case, but wasn't built blind to any. Growth counted, self-limited or not, at any temperature that the paper tried, unless one foreign solid stayed favoured. The figures are rev-vdW-DF2's. Its new cases are too few for a pass. Of 6 processes that grew the metal, it grew it in 3, but all of those are just old cases with one more dose. In 6 that grew an oxide or a nitride, it grew no metal, but nothing else either. For 7 precursors, its temperatures of decomposition were a mean 219 K from the published ones (42% of the absolute temperature; +162 K with its sign), or 120 K (23%; +40 K) if their carbon can become graphite, against 85 K for guessing their median. Many of the published ones are only upper bounds, and one is disputed. On the old cases, which are no test of the changes, it grew the metal in 19 of the 24 that did (RPBE in 4, and rev-vdW-DF2 in 2 if every adsorbate crowds every other), and wrongly in 3 of the 11 that didn't. It was off by 78 K (16%; +58 K) in 18 lowest reported temperatures of growth, against 47 K for guessing, and by 267 K (50%; +255 K) in 8 of decomposition, or 126 K (24%; +37 K) with graphite, against 86 K. Temperatures outside 50 to 650 °C count as those ends, and without graphite 9 of the 15 precursors didn't decompose below 650 °C. Most of the processes that grew the metal burn the ligands of Ru, Rh or Ir, and none confirms the model's growth from a chloride, or of a silicide or an aluminide.", "The model also missed our pass mark on published processes for Co, Cu, Ni, Pt, W and four nitrides, with no silicide or aluminide among them. They were listed beforehand, but the model was then changed after runs on closely related cycles, and a few weren't calculated. In rev-vdW-DF2 it grew the metal in 13 of 15 that did (7 if every adsorbate crowds every other, and 4 in RPBE), though two of those were only a Cu precursor's own decomposition. The count stayed at 13 until more of nitrogen's steps were added, which made it 14, but that came after these results had been seen, so the gain is no test. It grew the metal in just 2 of 12 more that had been set aside as poorer tests. It grew a conducting nitride in 2 of 10 that did, and only from 450 °C. Of 28 that gave an oxide, another nitride or nothing, it wrongly grew the conductor in 11 (4 with that crowding), and nothing in 14. With O₂ or O₃ as the only co-reactant, all 12 processes of Co, Cu, Ni and W really gave oxides, but it gave the metal in 7. It was off by a mean 122 K (23% of the absolute temperature; +89 K with its sign) in 11 lowest reported temperatures of growth, most of all on the nitrides, against 79 K for guessing their median. In 11 temperatures of decomposition, many only bounds and none on Cu or Ni, it was off by 264 K (51%; +264 K), or 135 K (26%; +84 K) with graphite, against 66 K. Those figures count as 650 °C the 2 that didn't grow below that, and the 7 that didn't decompose (1 with graphite).", "Against the tabulated enthalpies of 26 whole reactions of 12 precursors (halides, carbonyls and RuO₄), for each molecule of precursor, the mean absolute error was 1.57 eV (47% of the mean size) in rev-vdW-DF2, 1.59 (47%) in r²SCAN+rVV10, 1.94 (57%) in optB88-vdW and 1.76 (52%) in RPBE. Every one was too far uphill in every method, so the methods' spread doesn't show this error. VASP repeated three of them in all but RPBE, and was a further 0.05 to 0.36 eV uphill (2% to 13% of the error). In rev-vdW-DF2, 93 differences between them of over 0.3 eV (5.1 on average) were 15% off, and 95% had the right sign. So rev-vdW-DF2 missed our pass mark (0.5 eV and 15%). For 3 that burn two precursors' ligands, the mean absolute error was 5.53 eV (8.9% of the mean size) in rev-vdW-DF2, 4.46 (7.1%) in r²SCAN+rVV10, 5.67 (9.1%) in optB88-vdW and 4.88 (7.8%) in RPBE. So rev-vdW-DF2 missed our pass mark (the same).", "Against 15 barriers of small molecules on Ru, Rh, Ir and NiAl, derived from measurements (three are those of functionals that match molecular beams, one of them RPBE), the mean absolute error was 0.41 eV (46% of the mean size) in rev-vdW-DF2, 0.50 (55%) in r²SCAN+rVV10, 0.35 (39%) in optB88-vdW and 0.16 (18%) in RPBE. On average rev-vdW-DF2 put the 7 from the gas 0.56 eV (77%) too low, the 5 splittings on the surface 0.29 eV (31%) too low and the 3 recombinations 0.28 eV (22%) too high. In rev-vdW-DF2, 29 differences between them of over 0.2 eV (0.87 on average) were 58% off, and 86% had the right sign. So rev-vdW-DF2 missed our pass mark (0.2 eV and 25%, with differences under 50% off and 85% right in sign). RPBE met it. Trends between faces are barely tested. No measured case had a halogen, a precursor or a large ligand, or was on Mo or a silicide.", "Against 9 binding energies of H, O and small molecules on Ru, Rh and Ir, derived from measurements, the mean absolute error was 0.33 eV (29% of the mean size) in rev-vdW-DF2, 0.49 (43%) in r²SCAN+rVV10, 0.33 (29%) in optB88-vdW and 0.29 (25%) in RPBE. In rev-vdW-DF2, all of them were too strong. RPBE's error is mostly that of NH₃ and two alkanes, which it binds too weakly or not at all. In rev-vdW-DF2, 7 differences between them of over 0.2 eV (0.61 on average) were 25% off, and 100% had the right sign. So rev-vdW-DF2 missed our pass mark (0.2 eV and 25%, with differences under 50% off and 85% right in sign). Trends between faces are barely tested. No measured case had a halogen, a precursor or a large ligand, or was on Mo or a compound."], "this_network": {"fragments": 46, "steps": {"with a saddle": 29, "with no saddle on their lowest proposed path": 13, "with an estimated top": 9, "dropped, since a fragment of theirs falls apart by itself": 13, "left out for want of a value": 2}, "layers": 7, "left_out": ["SiCl* + H* → HCl* + Si*", "SiHCl* → SiCl* + H*"]}, "how_steps_are_given": "Each functional's list is the reaction energy and the barrier (electronic, in eV), and log10 of the rate constant per second at 200, 300 and 400 °C. All are for the bare face, and count from reactants that lie apart, so crowding changes them. A rate is the constant times each reactant's coverage, and a landing's is for one site at its dose's pressure. The bonds and the prefactor are rev-vdW-DF2's, and the prefactor goes with the electronic barrier at 300 °C. The lists of fastest steps rank only scissions, chosen transfers and desorption, and not additions or most other reverse steps, which may be faster.", "cycle": {"simulation": "rev-vdW-DF2's at 550 °C", "outcome": "self-limited growth", "its last cycle's balance for each Sc atom, to two figures, without traces but with side reactions, which an endless supply of gas can make huge": "0.14 [ScBr3]2(g) + 0.72 ScBr3(g) + 3.3 SiH2Cl2(g) → ScSi(s) + 1.5 SiBr2(g) + 0.77 SiCl2(g) + 0.77 H2(g) + 5 HCl(g)", "route": "One closed route along that cycle's net flows, for one unit of ScSi. Others run beside it, so its net reaction needn't be the balance.", "net": {"reaction": "ScBr3(g) + 5/2 SiH2Cl2(g) → ScSi(s) + 3/2 SiBr2(g) + 5 HCl(g)", "electronic energy, and free energy at 200, 300 and 400 °C with each gas at 1 bar, in eV": {"rev-vdW-DF2": [6.08, 4.2, 3.83, 3.47], "r²SCAN+rVV10": [6.91, 5.03, 4.66, 4.3], "optB88-vdW": [6.46, 4.58, 4.21, 3.85], "RPBE": [6.2, 4.32, 3.95, 3.59]}, "agreement": "The functionals agree on the sign at 300 °C, where they differ by up to 0.83 eV, or 20% of its mean size.", "by_other_methods": {"about": "Enthalpy at 298 K, partly from measurement. The gases and the solid's free atoms are in each method, in Gaussians, with rev-vdW-DF2's vibrations. The atoms condense by their elements' measured enthalpies of sublimation (CRC Handbook, 2000), and a compound forms from its elements in rev-vdW-DF2. It has no spin–orbit coupling, whose lowering of a heavy atom would put deposition further downhill. No rate or simulation uses it. Against the tabulated enthalpies of 12 reductions of gaseous halides and oxides by H₂, the mean absolute error was 0.46 eV (20% of the mean size) in ωB97M-V, 0.55 (23%) in ωB97M(2) and 0.35 (15%) in CCSD(T). So ωB97M-V missed our pass mark (0.5 eV and 15%). On the 26 reactions by which the slabs' methods were checked, the mean absolute error was 0.72 eV (21% of the mean size) in ωB97M-V, 0.85 (25%) in ωB97M(2) and 0.32 (9.4%) in CCSD(T). On the 3 that burn ligands, the mean absolute error was 1.68 eV (2.7% of the mean size) in ωB97M-V, 1.68 (2.7%) in ωB97M(2) and 0.32 (2.1%) in CCSD(T) (on the 1 that gave a value). No scored case had Rh or Ir.", "enthalpy_at_25_°C_eV": {"CCSD(T)": 6.26, "ωB97M-V": 6.06, "ωB97M(2)": 6.17}}}, "doses": [{"dose": "ScBr3", "sum": "ScBr3(g) + 3 Br* + 3/2 Si* → ScBr3* + 3/2 SiBr2(g)", "steps": [{"step": "ScBr3(g) → ScBr3*", "rev-vdW-DF2": [-4.05, 0.0, 0.2, 1.9, 3.0], "r²SCAN+rVV10": [-4.27, 0.0, -0.5, 1.3, 2.5], "optB88-vdW": [-4.17, 0.0, -0.1, 1.6, 2.8], "RPBE": [-2.83, 0.0, 2.6, 3.5, 3.6]}, {"step": "Br* + Si* → SiBr*, with no saddle by assumption", "times": "3/2", "note": "Many starts of SiBr* fell apart as they relaxed on the learned potential PET-MAD, so the simulation lets it split and rejoin with no saddle, beside any path that has one. DFT didn't test that.", "reaction_energy_eV": {"rev-vdW-DF2": 1.07, "r²SCAN+rVV10": 1.29, "optB88-vdW": 1.1, "RPBE": 1.26}}, {"step": "SiBr* + Br* → SiBr2*", "times": "3/2", "note": "Its lowest proposed path had no saddle. Any further barrier is the height of a pose on that path over the lowest one.", "rev-vdW-DF2": [1.28, 1.28, -0.6, 1.9, 3.7], "r²SCAN+rVV10": [1.47, 1.47, -2.6, 0.3, 2.2], "optB88-vdW": [1.33, 1.33, -1.1, 1.5, 3.3], "RPBE": [1.34, 1.34, -1.2, 1.4, 3.2], "log10_prefactor": 13.2}, {"step": "SiBr2* → SiBr2(g)", "times": "3/2", "rev-vdW-DF2": [3.42, 3.42, -19.0, -12.8, -8.5], "r²SCAN+rVV10": [3.65, 3.65, -21.4, -14.8, -10.2], "optB88-vdW": [3.47, 3.47, -19.6, -13.3, -8.9], "RPBE": [2.56, 2.56, -9.8, -5.3, -2.1], "log10_prefactor": 17.2}]}, {"dose": "SiH2Cl2", "sum": "ScBr3* + 5/2 SiH2Cl2(g) → ScSi(s) + 5 HCl(g) + 3 Br* + 3/2 Si*", "steps": [{"step": "ScBr3* → ScBr2* + Br*", "rev-vdW-DF2": [0.56, 0.7, 5.4, 6.7, 7.6], "r²SCAN+rVV10": [0.43, 0.64, 6.0, 7.2, 8.0], "optB88-vdW": [0.53, 0.66, 5.8, 7.0, 7.9], "RPBE": [0.36, 0.61, 6.4, 7.5, 8.3], "bonds_at_the_saddle": "Sc–Br 3.67 Å", "log10_prefactor": 12.8}, {"step": "SiH2Cl2(g) → SiH2Cl2*", "times": "5/2", "rev-vdW-DF2": [-2.33, 0.0, 4.9, 4.9, 4.8], "r²SCAN+rVV10": [-2.38, 0.0, 4.9, 4.9, 4.8], "optB88-vdW": [-2.46, 0.0, 4.9, 4.9, 4.8], "RPBE": [-1.57, 0.0, 4.9, 4.9, 4.8]}, {"step": "SiH2Cl2* → SiH2Cl* + Cl*", "times": "5/2", "note": "Its lowest proposed path had no saddle. Any further barrier is the height of a pose on that path over the lowest one.", "rev-vdW-DF2": [-0.84, 0.0, 13.0, 13.1, 13.1], "r²SCAN+rVV10": [-0.85, 0.0, 13.0, 13.1, 13.1], "optB88-vdW": [-0.85, 0.0, 13.0, 13.1, 13.1], "RPBE": [-0.76, 0.0, 13.0, 13.1, 13.1], "log10_prefactor": 13.1}, {"step": "ScBr2* → ScBr* + Br*", "rev-vdW-DF2": [0.72, 1.13, 0.5, 2.6, 4.1], "r²SCAN+rVV10": [0.77, 1.23, -0.5, 1.7, 3.4], "optB88-vdW": [0.72, 1.13, 0.5, 2.6, 4.1], "RPBE": [0.68, 1.15, 0.3, 2.4, 4.0], "bonds_at_the_saddle": "Sc–Br 4.26 Å", "log10_prefactor": 12.6}, {"step": "SiH2Cl* → SiHCl* + H*", "times": "5/2", "note": "Its lowest proposed path had no saddle. Any further barrier is the height of a pose on that path over the lowest one.", "rev-vdW-DF2": [0.17, 0.47, 8.2, 8.9, 9.4], "r²SCAN+rVV10": [0.07, 0.48, 8.0, 8.8, 9.3], "optB88-vdW": [0.21, 0.56, 7.2, 8.1, 8.7], "RPBE": [-0.1, 0.64, 6.3, 7.4, 8.1], "log10_prefactor": 13.0}, {"step": "SiHCl* → SiH* + Cl*", "times": "5/2", "rev-vdW-DF2": [-1.74, 0.0, 13.0, 13.1, 13.1], "r²SCAN+rVV10": [-1.85, 0.0, 13.0, 13.1, 13.1], "optB88-vdW": [-1.79, 0.0, 13.0, 13.1, 13.1], "RPBE": [-1.54, 0.0, 13.0, 13.1, 13.1], "bonds_at_the_saddle": "Si–Cl 3.06 Å", "log10_prefactor": 13.1}, {"step": "ScBr* → Sc* + Br*", "rev-vdW-DF2": [0.48, 0.59, 6.4, 7.4, 8.2], "r²SCAN+rVV10": [0.64, 0.69, 5.2, 6.5, 7.4], "optB88-vdW": [0.48, 0.58, 6.4, 7.5, 8.2], "RPBE": [0.49, 0.61, 6.1, 7.2, 8.0], "bonds_at_the_saddle": "Sc–Br 3.69 Å", "log10_prefactor": 12.6}, {"step": "SiH* → Si* + H*", "times": "5/2", "rev-vdW-DF2": [-0.17, 0.4, 9.0, 9.7, 10.2], "r²SCAN+rVV10": [-0.24, 0.42, 8.8, 9.5, 10.1], "optB88-vdW": [-0.21, 0.41, 8.9, 9.6, 10.1], "RPBE": [-0.25, 0.41, 8.9, 9.6, 10.2], "bonds_at_the_saddle": "Si–H 2.40 Å", "log10_prefactor": 13.2}, {"step": "Cl* + H* → HCl(g)", "times": "5", "note": "No minimum was found for HCl*, whose pieces stand for it.", "rev-vdW-DF2": [2.94, 2.94, -15.9, -10.5, -6.7], "r²SCAN+rVV10": [3.12, 3.12, -17.9, -12.1, -8.1], "optB88-vdW": [3.08, 3.08, -17.5, -11.8, -7.8], "RPBE": [2.57, 2.57, -12.0, -7.2, -3.9], "log10_prefactor": 15.3}, {"step": "Sc* → Sc(s)", "reaction_energy_eV": {"rev-vdW-DF2": -1.38, "r²SCAN+rVV10": -1.45, "optB88-vdW": -1.35, "RPBE": -1.39}}, {"step": "Sc(s) + Si* → ScSi(s)", "reaction_energy_eV": {"rev-vdW-DF2": -1.31, "r²SCAN+rVV10": -1.31, "optB88-vdW": -1.24, "RPBE": -1.1}}]}]}, "competing_reactions": {"fastest_steps_of_each_reactant_and_ligand": {"ScBr3*": [{"step": "ScBr3* → ScBr2* + Br*", "values": "as above"}, {"step": "ScBr3* + Si* → ScBr2* + SiBr*", "rev-vdW-DF2": [1.71, -5.4, -2.2, 0.0], "r²SCAN+rVV10": [1.72, 1.89, -7.3, -3.8, -1.3], "optB88-vdW": [1.71, -5.4, -2.2, 0.1], "RPBE": [1.62, 1.84, -6.8, -3.3, -0.9], "bonds_at_the_saddle": "Sc–Br 3.93 Å, Br–Si 2.83 Å", "log10_prefactor": 12.9}, {"step": "ScBr3* + SiH3* → ScBr2* + SiH3Br*", "note": "Its lowest proposed path only rose, with no saddle, so the barrier is a lower bound for that path.", "rev-vdW-DF2": [1.76, 2.0, -9.4, -5.7, -3.1], "r²SCAN+rVV10": [1.75, 2.05, -9.9, -6.1, -3.4], "optB88-vdW": [1.82, 2.04, -9.8, -6.0, -3.4], "RPBE": [1.76, 2.14, -10.8, -6.8, -4.1], "log10_prefactor": 11.9}, {"step": "ScBr3* → ScBr3(g)", "rev-vdW-DF2": [4.05, 4.05, -24.6, -17.3, -12.2], "r²SCAN+rVV10": [4.27, 4.27, -27.0, -19.2, -13.8], "optB88-vdW": [4.17, 4.17, -25.9, -18.4, -13.1], "RPBE": [2.83, 2.83, -11.7, -6.6, -3.1], "log10_prefactor": 18.3}], "SiH2Cl2*": [{"step": "SiH2Cl2* → SiH2* + 2 Cl*, with no saddle by assumption", "note": "Many starts of SiH2Cl2* fell apart as they relaxed on the learned potential PET-MAD, so the simulation lets it split and rejoin with no saddle, beside any path that has one. DFT didn't test that.", "reaction_energy_eV": {"rev-vdW-DF2": -1.95, "r²SCAN+rVV10": -2.11, "optB88-vdW": -1.93, "RPBE": -1.91}}, {"step": "SiH2Cl2* → SiH2Cl* + Cl*", "values": "as above"}, {"step": "SiH2Cl2* → SiH* + 2 Cl* + H*", "note": "Its top is the highest of several saddles. No minimum was found for SiHCl2*, whose pieces stand for it.", "rev-vdW-DF2": [-2.41, -4.4, -1.4, 0.7], "r²SCAN+rVV10": [-2.63, 1.72, -5.4, -2.2, 0.1], "optB88-vdW": [-2.43, 1.68, -4.9, -1.8, 0.4], "RPBE": [-2.41, -4.4, -1.4, 0.7], "bonds_at_the_saddle": "Si–H 1.49 Å", "log10_prefactor": 12.9}, {"step": "SiH2Cl2* → SiH2Cl2(g)", "rev-vdW-DF2": [2.33, 2.33, -8.4, -4.3, -1.3], "r²SCAN+rVV10": [2.38, 2.38, -8.9, -4.7, -1.7], "optB88-vdW": [2.46, 2.46, -9.8, -5.4, -2.3], "RPBE": [1.57, 1.57, -0.3, 2.5, 4.4], "log10_prefactor": 16.2}]}, "the_precursor_alone": {"about": "One dose and purge of the precursor on the clean face at 400 °C, in rev-vdW-DF2's simulation.", "gases_given_off_less_taken_up_per_nm2": {"[ScBr3]2(g)": -1.1, "ScBr3(g)": -0.3}, "left_on_each_nm2": {"ScBr3*": 2.6}, "one_of_its_routes": "[ScBr3]2(g) → 2 ScBr3*", "steps": [{"step": "[ScBr3]2(g) → 2 ScBr3*", "rev-vdW-DF2": [-6.17, 0.0, 3.5, 3.5, 3.3], "r²SCAN+rVV10": [-6.48, 0.0, 3.5, 3.5, 3.4], "optB88-vdW": [-6.36, 0.0, 3.5, 3.5, 3.4], "RPBE": [-4.2, 0.0, 3.5, 2.8, 1.2]}]}, "by_thermodynamics": {"about": "Each reactant's most favourable overall reaction by itself or with the film, whatever its rate, among the calculated solids and this network's gases, by rev-vdW-DF2's free energy at 300 °C.", "ScBr3": {"reaction": "[ScBr3]2(g) → 2 ScBr3(s)", "electronic energy, and free energy at 200, 300 and 400 °C with each gas at 1 bar, in eV": {"rev-vdW-DF2": [-2.66, -1.45, -1.22, -0.98], "r²SCAN+rVV10": [-3.05, -1.84, -1.6, -1.37], "optB88-vdW": [-3.05, -1.84, -1.6, -1.37], "RPBE": [-0.47, 0.73, 0.97, 1.2]}, "agreement": "The functionals disagree on the sign at 300 °C, where they differ by up to 2.57 eV, or 191% of its mean size."}, "SiH2Cl2": {"reaction": "2/3 ScSi(s) + SiH2Cl2(g) → 2/3 ScCl3(s) + 5/3 Si(s) + H2(g)", "electronic energy, and free energy at 200, 300 and 400 °C with each gas at 1 bar, in eV": {"rev-vdW-DF2": [-1.97, -1.72, -1.66, -1.61], "r²SCAN+rVV10": [-2.1, -1.84, -1.78, -1.73], "optB88-vdW": [-2.21, -1.95, -1.89, -1.84], "RPBE": [-1.2, -0.94, -0.89, -0.84]}, "agreement": "The functionals agree on the sign at 300 °C, where they differ by up to 1.00 eV, or 64% of its mean size."}}, "decomposition_in_the_gas": {"method": "Single points in Gaussian bases in our DFT code, on PBE0-D3(BJ) structures, for the single steps that a search with the learned potential OrbMol-v2 found likeliest. Saddles have transition-state theory's rates, and bonds that break without one a ceiling, from rejoining at every collision. The rates are for 10 Pa of the vapour in 100 Pa of N2, and are forward ones alone, so less is lost where the products rejoin. Surfaces, chains and routes of several steps aren't counted, and can be far faster. Against 5 measured rates of silanes' and aluminium alkyls' eliminations at high pressure, the rates were off by a mean factor of 18.1 in ωB97M-V, 19.8 in PBE0-D3(BJ) and 86.0 in r²SCAN-D4. As free-energy barriers, in ωB97M-V, 8 differences between them of over 0.2 eV (0.68 on average) were 29% off, and 100% had the right sign. So ωB97M-V missed our pass mark (tenfold, with differences under 50% off and 85% right in sign). No transition metal's rate was checked, nor the slowing at low pressure. These rates aren't in the simulation.", "ScBr3": {"fastest_at_400_°C": "ScBr3 → ScBr2 + Br", "doubts": ["Some of these results are doubtful; see the notes after them."], "log10 of the calculated channels' forward rate per second at 200, 300 and 400 °C": {"ωB97M-V": [-34.6, -25.2, -18.7], "PBE0-D3(BJ)": [-36.3, -26.6, -19.9], "r²SCAN-D4": [-37.4, -27.5, -20.7], "ωB97M(2)": [-37.2, -27.4, -20.6], "CCSD(T)": [-40.9, -30.4, -23.1]}, "notes_on_the_results": {"doubts": ["These are the rates of the route through single ScBr3 alone, and neither the vapour's rate nor a ceiling on it: at 300 °C it's mostly oligomers, which may decompose far faster by themselves.", "The splitting of Sc2Br6 isn't counted as decomposition. In ωB97M-V, under 0.1% of the formula units in 10 Pa are single ScBr3 at 100 °C, and 17.3% at 400 °C. The total lacks their reactions with each other, and the oligomers' own channels."]}}, "SiH2Cl2": {"fastest_at_400_°C": "SiH2Cl2 → SiHCl + HCl", "log10 of the calculated channels' forward rate per second at 200, 300 and 400 °C": {"ωB97M-V": [-18.9, -13.3, -9.4], "PBE0-D3(BJ)": [-17.4, -12.1, -8.4], "r²SCAN-D4": [-18.2, -12.7, -8.9], "ωB97M(2)": [-19.7, -14.0, -10.0], "CCSD(T)": [-19.3, -13.6, -9.7]}}}}, "simulated_growth": {"about": "Simulated every 25 °C. Growth is the metal's atoms a nm² in the last cycle, and counts from 0.15. It's unlimited, as in chemical vapour deposition, if it's over 30 or if a dose of the precursor by itself still deposits over a quarter as much after 200 to 1,900 s of it, on the shared steps, which lack any traps or routes that this cycle's add. That deposit may then still be changing, by tenfold or more. What one reactant deposits otherwise is named at about that share, and etching is a net loss of the metal. Such rates assume an endless supply of gas. Self-limited growth needn't be saturated, since the cycle may clear the residues that stop a reactant by itself. A window is where growth is self-limited, the metal's share of the deposit is within 9 at.% of the film's, the precursor doesn't go on depositing with its residues, and no foreign solid is named. One is named only if it's favoured at the end of every dose (in unlimited growth, of the precursor's), among the elements and the incomplete set of compounds, nearly all binary, that were calculated. The face also has to hold over one atom a nm² of each of its foreign elements, even if only in whole ligands, so a solid may be favoured within a window too. Of several, the one that gains most for each of its atoms is named, though another may be more stable. All four functionals put every checked deposition from a halide, a carbonyl or RuO4 too far uphill, by about half of its enthalpy's mean size, so a lack of growth, or etching, may be false even where they agree.", "doubt": "In rev-vdW-DF2 ScBr3's dose is over 10,000 times its vapour pressure at 50 to 325 °C, so it would probably just condense there. The model doesn't let it, so any growth there may be false.", "rev-vdW-DF2": {"outcomes": {"50 to 525 °C": "no growth of ScSi", "550 to 650 °C": "self-limited growth"}, "°C": [100, 150, 200, 250, 300, 350, 400], "Sc in a cycle": [0, 0, 0, 0, 0, 0, 0], "Si in a cycle": [0, 0, 0, 0, 0, 0, 0], "Sc from the precursor alone": [0, 0, 0, 0, 0, 0, 0], "at_400_°C_where_the_cycles_give_no_growth": {"left_on_each_nm2": {"Si*": 18, "ScBr3*": 2.5, "Br*": 0.25}, "most_limiting_step": "ScBr* → Sc* + Br*, in the dose and purge of SiH2Cl2. Its barrier on the bare face is 0.59 eV. Made ten times faster both ways, it raises the growth a few cycles later from 0.00024 to 0.0017, the most of 17 tried that pile up no residue. Over the last 20 of 200 more cycles the mean growth is 0.00028 with that haste, and 0.00012 without. It makes a bare adatom, which real growth may not need."}}, "r²SCAN+rVV10": {"outcomes": {"50 to 600 °C": "no growth of ScSi", "625 to 650 °C": "self-limited growth"}, "°C": [100, 150, 200, 250, 300, 350, 400], "Sc in a cycle": [0, 0, 0, 0, 0, 0, 0], "Si in a cycle": [0, 0, 0, 0, 0, 0, 0], "Sc from the precursor alone": [0, 0, 0, 0, 0, 0, 0], "at_400_°C_where_the_cycles_give_no_growth": {"left_on_each_nm2": {"Si*": 17, "ScBr3*": 2.6, "Br*": 0.06}, "most_limiting_step": "ScBr* → Sc* + Br*, in the dose and purge of SiH2Cl2. Its barrier on the bare face is 0.69 eV. Made ten times faster both ways, it raises the growth a few cycles later from 6.4e-05 to 0.00044, the most of 15 tried that pile up no residue. Over the last 20 of 200 more cycles the mean growth is 8.3e-05 with that haste, and 3.1e-05 without. It makes a bare adatom, which real growth may not need."}}, "optB88-vdW": {"outcomes": {"50 to 525 °C": "no growth of ScSi", "550 to 650 °C": "self-limited growth"}, "°C": [100, 150, 200, 250, 300, 350, 400], "Sc in a cycle": [0, 0, 0, 0, 0, 0, 0], "Si in a cycle": [0, 0, 0, 0, 0, 0, 0], "Sc from the precursor alone": [0, 0, 0, 0, 0, 0, 0], "at_400_°C_where_the_cycles_give_no_growth": {"left_on_each_nm2": {"Si*": 17, "ScBr3*": 2.5, "Br*": 0.19}, "most_limiting_step": "ScBr* → Sc* + Br*, in the dose and purge of SiH2Cl2. Its barrier on the bare face is 0.58 eV. Made ten times faster both ways, it raises the growth a few cycles later from 0.00019 to 0.0014, the most of 15 tried that pile up no residue. Over the last 20 of 200 more cycles the mean growth is 0.00026 with that haste, and 9.7e-05 without. It makes a bare adatom, which real growth may not need."}}, "RPBE": {"outcomes": {"50 to 625 °C": "no growth of ScSi", "650 °C": "self-limited growth"}, "°C": [100, 150, 200, 250, 300, 350, 400], "Sc in a cycle": [0, 0, 0, 0, 0, 0, 0], "Si in a cycle": [0, 0, 0, 0, 0, 0, 0], "Sc from the precursor alone": [0, 0, 0, 0, 0.012, 0.026, 0.015], "at_400_°C_where_the_cycles_give_no_growth": {"left_on_each_nm2": {"Si*": 16, "Br*": 3.4}, "most_limiting_step": "SiBr* + Br* → SiBr2*, in the dose and purge of ScBr3. Its barrier on the bare face is 1.34 eV. Made ten times faster both ways, it raises the growth a few cycles later from 0.00028 to 0.0019, the most of 10 tried that pile up no residue. Over the last 20 of 200 more cycles the mean growth is 0.0035 with that haste, and 0.00021 without."}}, "rev-vdW-DF2, if every adsorbate crowds every other": {"50 to 75 °C": "no growth of ScSi, with solid ScCl3 favoured", "100 to 650 °C": "no growth of ScSi"}, "rev-vdW-DF2, if a metal atom can join or leave the film with one halogen, as at a kink": {"50 to 450 °C": "no growth of ScSi", "475 to 650 °C": "self-limited growth"}}, "one_simulated_cycle": {"about": "Cycle 8 of rev-vdW-DF2's simulation at 550 °C, on each nm². Only the largest amounts are given.", "doses": [{"dose": "ScBr3", "gases_given_off_less_taken_up": {"SiBr2(g)": 0.57, "ScBr3(g)": -0.53, "[ScBr3]2(g)": -0.053}, "left_after_its_purge": {"Si*": 17, "Br*": 2.5, "ScBr3*": 0.99}, "change_in_solids": {"ScSi(s)": 0.13}}, {"dose": "SiH2Cl2", "gases_given_off_less_taken_up": {"HCl(g)": 1.9, "SiH2Cl2(g)": -1.2, "H2(g)": 0.29, "SiCl2(g)": 0.29, "ScBr3(g)": 0.26}, "left_after_its_purge": {"Si*": 18, "Br*": 3.2, "ScBr3*": 0.49}, "change_in_solids": {"ScSi(s)": 0.25}}]}, "simulated_window_up_to_400_°C": {"rev-vdW-DF2": "none", "r²SCAN+rVV10": "none", "optB88-vdW": "none", "RPBE": "none", "agreement": "No functional has one.", "rev-vdW-DF2, if every adsorbate crowds every other": "none", "rev-vdW-DF2, if the steps whose tops weren't found have no barrier": "none", "rev-vdW-DF2, if a metal atom can join or leave the film with one halogen, as at a kink": "none"}}